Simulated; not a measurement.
{"formula": "Nb2PdS6", "space_group": "C2/m", "property": "surface energy and work function", "of": {"face": "(4 0 -1)", "termination": "S, with S at 0.46 Å, Nb at 1.34 Å, S at 2.07 Å and Pd at 2.64 Å beneath it as cut"}, "method": {"name": "r²SCAN+rVV10 on a slab", "program": "dft", "known_error": "In our r²SCAN tests, work functions were 0.2 eV too low on average and up to 0.7 (37 faces of 16 crystals), and five elements' mean surface energies within 21% of measurement; compounds' are untested."}, "notes": ["The surface stress is rough: in our test on one face of a metal, it went from 0.8 to 1.9 N/m with the mesh and the thickness.", "Layers, chains or molecules can stay where the learned potential left them, with forces under the limit, so the outer atoms' moves are unsure.", "The cut isn't flat, but goes round some atoms.", "The cut breaks 3.4 Nb–S (2.61 Å) bonds per nm², for the two new faces together.", "The slab is bare and stoichiometric. A learned potential (PET-OMat) chose its cut and starting positions, from which r²SCAN+rVV10 relaxed it. A reconstruction may have been missed, and no other thickness was tried."], "structure": {"cell": {"a": 11.886, "b": 3.28, "c": 9.978, "beta": 115.8}, "sites": [["Pd", "2a", 0, 0, 0], ["Nb", "4i", 0.3157, 0, 0.7076], ["S", "4i", 0.0114, 0, 0.2402], ["S", "4i", 0.2174, 0, 0.1263], ["S", "4i", 0.34, 0, 0.4596]], "relaxed_in": "r²SCAN+rVV10", "starting_structure": "a calculated one from the Materials Project", "slab": {"atoms": 36, "thickness_A": 11.7, "surface_cell": {"a": 3.28, "b": 18.25, "gamma": 84.8}}}, "values": {"surface_energy_J_per_m2": 0.34, "work_function_eV": 5.85, "tensile_surface_stress_averaged_over_directions_N_per_m": 0.5, "outer_atoms_move_out_from_slab_middle_A": {"S": -0.68}}, "ground_state": {"method": "r²SCAN+rVV10", "program": "dft", "energy_above_hull_meV_per_atom": 0, "magnetic_order": "none"}, "run_times": {"this_property": ["The learned potential PET-OMat, first guess at the structure, which DFT may not use (9 atoms): 13 s on 4 vCPUs (AMD EPYC).", "The learned potential PET-OMat, screening and relaxations of candidate slabs, 2 runs (at most 112 atoms): 82 s (1 face) and 3.5 min (15 faces) on 16 vCPUs (AMD EPYC).", "r²SCAN+rVV10 relaxation in a fixed cell, 2 runs (cell with vacuum): 27 s (27 atoms, 44 k-points, 4 steps) and 77 s (36 atoms, 22 k-points, 8 steps) on 16 vCPUs (AMD EPYC).", "r²SCAN+rVV10 single point, 4 runs: from 24 s (9 atoms, 1,173 k-points) to 47 s (36 atoms, 51 k-points, cell with vacuum) on 16 vCPUs (AMD EPYC), summing to 2.4 min.", "Together these used 2.4 vCPU-hours.", "These runs were for 2 cuts of its faces together."]}}